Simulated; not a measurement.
{"title": "Dissociative adsorption, on bare TiN(100): Ti(OiPr)₄ dissociates at its bond to OiPr", "sort": "dissociative adsorption", "process": "Steps of this sort occur in chemical vapour and atomic layer deposition. These molecules and this surface are one of many combinations that were calculated for comparison, and need not be a working process.", "equation": "Ti(OiPr)₄ → Ti(OiPr)₃* + OiPr*", "notation": "A star marks what is bound to the surface. OiPr is isopropoxo.", "surface": "bare TiN(100)", "molecules": ["Ti(OiPr)₄, tetraisopropoxotitanium (TTIP)"], "series": [{"series": "on several surfaces: Ti(OiPr)₄ dissociates at its bond to OiPr", "what_changes": "the surface", "here": "bare TiN(100)"}, {"series": "on bare TiN(100): TiL₄ dissociates at its bond to L", "what_changes": "the ligand L", "here": "OiPr"}], "method": {"slab": "The slab was cut from the bulk crystal, with 4 atomic layers. The lowest 2 are held at the bulk's places. The cell has r²SCAN+rVV10's own lattice constants. For this record DFT relaxed all but the 52 held atoms of the slab's 104 (Ti₅₂N₅₂), in a periodic cell of 10.77 by 10.77 Å at 90° (1.16 nm²) that is 27.5 Å high.", "dft": "Plane-wave PAW DFT in our DFT code, with a cutoff of 540 eV (around which the plane waves fade out), a 3×3 mesh of k-points centred on Γ, Gaussian smearing of 0.2 eV and a dipole correction. Each gas is one molecule in a box, at the same cutoff. Structures were converged on r²SCAN+rVV10's own forces, to 0.03 eV/Å unless a doubt says otherwise, by our optimiser, in which a learned potential only chooses the next point. Each energy is then a single point with a search for lower electronic states, magnetic ones included. The values in rev-vdW-DF2 and RPBE are such single points on r²SCAN+rVV10's structures, and not those methods' own minima or saddles. RPBE has no dispersion term, so can put a state that dispersion binds, as it does a large adsorbed molecule, far too high.", "search": "Paths were searched with the potential PET-MAD (PET-MAD-S 1.6, learned from r²SCAN without spin), with D3(BJ) added. From 8 choices of reacting atoms it relaxed 224 poses with the bonds half made, tried to climb from 42 of them to saddles, and drove the bonds from 20 other starts, and found 14 paths, repeats included. The choices were of these sorts: with the molecule's Ti brought to an N atom bonded to five Ti, and its O to a Ti atom bonded to five N; over one Ti atom; with the molecule's Ti brought to a Ti atom bonded to five N, and its O to a Ti atom bonded to five N; with only the ligand brought to a Ti atom bonded to five N. A second learned potential made 186 further searches for saddles and relaxed 200 poses of the adsorbed gas. The path that is given began as the second potential's proposal. 6 of the lowest paths were then tried in DFT. The record gives one that runs downhill from the gas if there is one, and otherwise the lowest, preferring those without side reactions. Each saddle has a negative curvature in DFT, and was followed down on both sides. A lower path, or another reaction altogether, may exist. Any barrier between the gas and the path's start wasn't searched for in DFT.", "zero_point_terms": "They are harmonic, from the vibrations of 17 atoms at and around the reacting bonds, with all the others held. Each is for r²SCAN+rVV10's own states, and needn't suit a method whose value is between others. None is given for a value whose free molecule isn't wholly among those atoms. ", "warnings": "The optimiser's points go through the program's interface for dynamics, which can warn of a trajectory's energy whenever the search jumps to an unrelated structure. A real change of electronic state at a given structure shows against its single point, and is then listed as a doubt."}, "known_errors": ["This sort of step missed our check against measurements. Against 10 barriers from the gas to the dissociation of H₂, CH₄ and NH₃ on elemental metals, derived from experiments, r²SCAN+rVV10 was off by 0.34 eV on average (55% of their mean size), and too low in 9. Of 24 differences over 0.3 eV between those cases, r²SCAN+rVV10 had the right sign in 24, and was off by 0.26 eV (35%) on average. Most of the references are for a rigid face, where ours relaxes. That of H₂ on Ru is on the way in from the gas, where ours is a later saddle. No precursor was checked.", "In 97 random steps of this kind, searched with one potential, a second search with twice the tries found a path more than 0.1 eV lower, or one with no barrier, in 16, where barriers averaged 0.9 eV. Three slower ones hadn't ended, and neither search can find a mechanism that wasn't among its routes.", "On our structures, mostly of non-metals, VASP's single points repeated 133 of r²SCAN+rVV10's barriers to 0.008 eV on average (1% of their mean size), and 159 reaction energies to 0.012 eV (1%). A finer k-mesh moved such values by under 0.01 eV on average (under 1%), and by 0.17 eV at most.", "Reactions weren't tested so.", "Energies are electronic ones, extrapolated to no smearing, with no zero-point, thermal or entropy terms and no spin–orbit coupling. They hold for this slab and coverage, and the slab's size wasn't varied for this case."], "doubts": ["Some of these results are doubtful; see the notes after them."], "reacting_bonds": {"site_and_mechanism": "with the molecule's Ti brought to an N atom bonded to five Ti, and its O to a Ti atom bonded to five N (as the search began, since a pair that it drew together doesn't meet on the path)", "bonds_to_break": ["Ti105–O120"], "pairs_that_the_search_drew_together": ["Ti105–N100", "O120–Ti90"]}, "outcome": "One saddle was found on the path.", "values": [{"quantity": "barrier", "definition": "The energy of the saddle less that of the path's start.", "eV": {"r²SCAN+rVV10": 1.73, "rev-vdW-DF2": 1.64, "RPBE": 1.56}, "agreement": "The slab's 2 methods with dispersion span 0.09 eV, or 5% of r²SCAN+rVV10's value.", "zero_point_term_to_add_eV": {"r²SCAN+rVV10": -0.02}}, {"quantity": "saddle's energy from the gas", "definition": "The energy of the saddle less that of the reactants apart. It's negative where the saddle lies below the gas's level.", "eV": {"r²SCAN+rVV10": -2.78, "rev-vdW-DF2": -2.15, "RPBE": 1.59}, "agreement": "The slab's 2 methods with dispersion agree on the sign, and span 0.63 eV, or 23% of r²SCAN+rVV10's value. RPBE, without dispersion, has the opposite sign to r²SCAN+rVV10."}, {"quantity": "reverse barrier", "definition": "The energy of the saddle less that of the path's end.", "eV": {"r²SCAN+rVV10": 0.57, "rev-vdW-DF2": 0.49, "RPBE": 0.42}, "agreement": "The slab's 2 methods with dispersion span 0.08 eV, or 14% of r²SCAN+rVV10's value.", "zero_point_term_to_add_eV": {"r²SCAN+rVV10": -0.02}}, {"quantity": "largest rise", "definition": "Each method's own largest rise from one state to a later one, between the reactants and the products, among the states that it calculated. In r²SCAN+rVV10 it's from the path's start to the saddle.", "eV": {"r²SCAN+rVV10": 1.73, "rev-vdW-DF2": 1.64, "RPBE": 1.59}, "agreement": "The slab's 2 methods with dispersion span 0.09 eV, or 5% of r²SCAN+rVV10's value.", "zero_point_term_to_add_eV": {"r²SCAN+rVV10": -0.02}}, {"quantity": "adsorption energy", "definition": "The energy of the path's start less that of the reactants apart. It's negative where the gas binds, before it reacts. Only places near the reacting sites were searched.", "eV": {"r²SCAN+rVV10": -4.51, "rev-vdW-DF2": -3.79, "RPBE": 0.03}, "agreement": "The slab's 2 methods with dispersion agree on the sign, and span 0.72 eV, or 16% of r²SCAN+rVV10's value."}, {"quantity": "reaction energy", "definition": "The energy of the path's end less that of the reactants apart. It's negative where the step releases energy. The product is the minimum in which this path ends, and may not be the lowest.", "eV": {"r²SCAN+rVV10": -3.35, "rev-vdW-DF2": -2.64, "RPBE": 1.18}, "agreement": "The slab's 2 methods with dispersion agree on the sign, and span 0.71 eV, or 21% of r²SCAN+rVV10's value. RPBE, without dispersion, has the opposite sign to r²SCAN+rVV10."}], "notes": ["A separate search over sites and conformers found no product of this equation alone that lies more than 0.05 eV below this path's.", "No rate is given, since the barrier or the vibrations that were calculated don't support one."], "states": {"about": "All of these are r²SCAN+rVV10's, unless a key names another method. An atom's number is its place in the cell, and a bonded neighbour is any atom within about 1.3 times the sum of the covalent radii, which at a saddle can be a mere contact. Energies count from the surface before the step, with any arriving gas far away. An imaginary wavenumber is from DFT's curvature along a direction that the optimiser's model gave, so its size is a lower limit. Stiff vibrations are the harmonic ones above 1300 cm⁻¹, of the atoms around the reacting bonds alone. Atoms' moments are Hirshfeld's. Where a molecule has no bound empty level, its LUMO is a state of its box. A d band's centre is taken from 10 eV below the Fermi level to 5 eV above. The dipole is the whole cell's, and is positive where its positive end is on top.", "in_order": [{"state": "the surface before the step", "is": "a minimum", "bonded_neighbours_Å": {"Ti90": "N77 2.00, N99 2.12, N100 2.12, N98 2.12, N103 2.12", "N100": "Ti87 2.12, Ti88 2.12, Ti91 2.12, Ti90 2.12, Ti65 2.16"}, "bader_charges_e": {"Ti90": 1.84, "N100": -1.78}, "work_function_eV": 2.79, "d_band_centres_from_the_fermi_level_eV": {"Ti90": 0.6}, "dipole_e_Å": -0.14}, {"state": "the arriving gas", "is": "a molecule of TiC₁₂H₂₈O₄", "lengths_Å": {"Ti105–O120": 1.8}, "stiff_vibrations_per_cm": [1306, 1348, 2973], "bonded_neighbours_Å": {"Ti105": "O109 1.80, O120 1.80, O131 1.81, O142 1.81", "O120": "C118 1.41, Ti105 1.80"}, "bader_charges_e": {"Ti105": 2.26, "O120": -1.17}, "homo_lumo_gap_eV": {"r²SCAN+rVV10": 4.69}}, {"state": "the path's start", "is": "a minimum", "energy_eV": -4.51, "lengths_Å": {"Ti105–O120": 2.01, "Ti105–N100": 3.6, "O120–Ti90": 2.11}, "stiff_vibrations_per_cm": [1338, 2884], "bonded_neighbours_Å": {"Ti90": "N103 2.07, N98 2.12, N77 2.14, N100 2.14, N99 2.18, O120 2.11", "N100": "Ti88 2.10, Ti91 2.10, Ti65 2.12, Ti87 2.14, Ti90 2.14", "Ti105": "N99 1.91, O109 2.00, O142 2.00, O131 2.00, O120 2.01", "O120": "C118 1.41, Ti105 2.01, Ti90 2.11"}, "bader_charges_e": {"Ti90": 1.9, "N100": -1.73, "Ti105": 1.97, "O120": -1.25, "sum over the atoms from the gas": -0.88}, "work_function_eV": 2.04, "dipole_e_Å": 0.31, "other_bonds_since_the_reactants": "Ti85–O131, Ti86–O109, Ti87–O142 and N99–Ti105 formed"}, {"state": "the saddle", "is": "a saddle", "energy_eV": -2.78, "lengths_Å": {"Ti105–O120": 3.79, "Ti105–N100": 3.82, "O120–Ti90": 2.41}, "imaginary_wavenumber_per_cm": 48, "stiff_vibrations_per_cm": [1316, 2775], "bonded_neighbours_Å": {"Ti90": "N103 2.03, N77 2.06, N98 2.11, N100 2.16, N99 2.25, O120 2.41", "N100": "Ti91 2.09, Ti87 2.12, Ti88 2.13, Ti65 2.14, Ti90 2.16", "Ti105": "O109 1.90, O131 1.94, O142 1.94, N99 1.93", "O120": "C118 1.40, Ti81 2.20, Ti90 2.41"}, "bader_charges_e": {"Ti90": 1.84, "N100": -1.75, "Ti105": 1.83, "O120": -1.21, "sum over the atoms from the gas": -1.02}, "moments_muB": {"cell": 0.25, "Ti90": 0.02, "N100": 0.0, "Ti105": 0.36, "O120": 0.0}, "work_function_eV": 2.11, "dipole_e_Å": 0.27, "other_bonds_since_the_reactants": "Ti81–O120, Ti85–O131, Ti86–O109, Ti87–O142 and N99–Ti105 formed"}, {"state": "the path's end", "is": "a minimum", "energy_eV": -3.35, "lengths_Å": {"Ti105–O120": 4.9, "Ti105–N100": 3.86, "O120–Ti90": 3.54}, "stiff_vibrations_per_cm": [1330, 2844], "bonded_neighbours_Å": {"Ti90": "N77 1.99, N103 2.04, N98 2.11, N100 2.12, N99 2.20", "N100": "Ti91 2.10, Ti88 2.12, Ti90 2.12, Ti87 2.13, Ti65 2.13", "Ti105": "O109 1.90, O142 1.94, O131 1.96, N99 1.95", "O120": "C118 1.39, Ti81 1.90"}, "bader_charges_e": {"Ti90": 1.8, "N100": -1.75, "Ti105": 1.81, "O120": -1.2, "sum over the atoms from the gas": -0.97}, "moments_muB": {"cell": 0.26, "Ti90": 0.03, "N100": 0.0, "Ti105": 0.33, "O120": 0.0}, "work_function_eV": 2.04, "dipole_e_Å": 0.31, "other_bonds_since_the_reactants": "Ti81–O120, Ti85–O131, Ti86–O109, Ti87–O142 and N99–Ti105 formed"}]}, "structures": {"about": "Positions in Å of the reacting groups and the atoms that hold them, with the vacuum along +z. The slab is periodic in its plane, so two bonded atoms may be printed a cell apart. The minima and saddles are r²SCAN+rVV10's.", "the path's start": "Ti65 5.37 5.35 10.22; N77 5.80 3.31 10.26; Ti81 8.30 1.65 12.22; Ti85 4.15 0.75 12.41; Ti86 1.59 2.47 12.40; Ti87 3.30 5.04 12.40; Ti88 4.98 7.46 12.22; Ti90 5.87 3.32 12.40; Ti91 7.46 5.82 12.22; N98 6.24 1.23 12.33; N99 3.73 2.90 12.42; N100 5.40 5.41 12.34; N103 7.89 3.74 12.37; Ti105 3.74 2.92 14.33; C106 0.13 1.13 15.56; C107 0.82 2.49 15.49; C108 1.48 2.85 16.81; O109 1.79 2.49 14.46; H110 -0.47 0.96 14.67; H111 0.87 0.33 15.64; H112 -0.54 1.08 16.43; H113 0.07 3.25 15.25; H114 2.26 2.12 17.06; H115 1.93 3.84 16.76; H116 0.75 2.86 17.62; C117 5.97 3.94 16.82; C118 6.63 3.74 15.46; C119 7.81 2.79 15.60; O120 5.70 3.27 14.51; H121 5.13 4.63 16.76; H122 5.60 2.98 17.20; H123 6.68 4.33 17.54; H124 7.01 4.72 15.12; H125 8.31 2.66 14.64; H126 8.54 3.19 16.31; H127 7.47 1.81 15.96; C128 5.97 -0.49 15.25; C129 4.73 0.32 15.61; C130 3.66 -0.54 16.28; O131 4.16 0.97 14.48; H132 6.46 -0.86 16.15; H133 5.69 -1.36 14.64; H134 6.68 0.13 14.70; H135 5.04 1.10 16.32; H136 3.27 -1.26 15.56; H137 2.84 0.08 16.63; H138 4.08 -1.08 17.13; C139 1.86 6.50 15.52; C140 3.23 5.83 15.51; C141 4.37 6.83 15.41; O142 3.32 4.87 14.48; H143 1.74 7.11 16.42; H144 1.07 5.75 15.50; H145 1.76 7.16 14.66; H146 3.34 5.30 16.47; H147 4.47 7.41 16.33; H148 5.31 6.33 15.20; H149 4.16 7.55 14.61", "the saddle": "Ti65 5.37 5.36 10.23; N77 5.80 3.30 10.27; Ti81 8.25 1.68 12.39; Ti85 4.15 0.75 12.38; Ti86 1.58 2.48 12.39; Ti87 3.34 5.02 12.39; Ti88 4.98 7.46 12.22; Ti90 5.97 3.29 12.32; Ti91 7.47 5.84 12.21; N98 6.19 1.19 12.23; N99 3.75 2.88 12.43; N100 5.43 5.38 12.37; N103 7.92 3.81 12.25; Ti105 3.42 2.78 14.32; C106 0.36 0.51 15.35; C107 0.64 2.01 15.48; C108 1.19 2.39 16.85; O109 1.55 2.43 14.48; H110 -0.41 0.33 14.59; H111 1.28 -0.02 15.08; H112 -0.03 0.10 16.28; H113 -0.29 2.56 15.31; H114 2.16 1.91 17.02; H115 1.32 3.47 16.92; H116 0.51 2.07 17.64; C117 6.77 4.22 15.64; C118 7.74 3.13 15.20; C119 8.12 2.25 16.39; O120 7.18 2.35 14.18; H121 6.48 4.85 14.79; H122 5.85 3.75 16.03; H123 7.19 4.85 16.42; H124 8.66 3.64 14.83; H125 8.71 1.39 16.06; H126 8.70 2.81 17.13; H127 7.22 1.88 16.87; C128 6.06 -0.44 15.21; C129 4.82 0.34 15.63; C130 3.79 -0.58 16.28; O131 4.22 1.02 14.53; H132 6.58 -0.82 16.09; H133 5.77 -1.30 14.60; H134 6.74 0.23 14.67; H135 5.13 1.10 16.36; H136 3.41 -1.28 15.53; H137 2.95 -0.02 16.68; H138 4.24 -1.15 17.09; C139 1.65 5.98 15.53; C140 3.09 5.50 15.66; C141 4.06 6.65 15.81; O142 3.46 4.71 14.53; H143 1.30 6.40 16.48; H144 0.99 5.16 15.24; H145 1.59 6.77 14.78; H146 3.17 4.85 16.55; H147 3.81 7.24 16.70; H148 5.09 6.29 15.91; H149 3.99 7.30 14.94", "the path's end": "Ti65 5.37 5.37 10.22; N77 5.79 3.31 10.23; Ti81 8.30 1.67 12.54; Ti85 4.14 0.75 12.38; Ti86 1.60 2.48 12.38; Ti87 3.32 5.03 12.38; Ti88 4.98 7.46 12.22; Ti90 5.90 3.33 12.22; Ti91 7.47 5.83 12.21; N98 6.22 1.24 12.32; N99 3.75 2.89 12.41; N100 5.42 5.39 12.35; N103 7.89 3.76 12.35; Ti105 3.39 2.77 14.33; C106 0.28 0.53 15.28; C107 0.65 2.00 15.48; C108 1.32 2.27 16.82; O109 1.52 2.43 14.45; H110 -0.57 0.46 14.59; H111 1.14 -0.02 14.90; H112 -0.05 0.06 16.21; H113 -0.26 2.61 15.41; H114 2.25 1.70 16.91; H115 1.55 3.34 16.92; H116 0.68 1.99 17.66; C117 6.46 3.29 15.26; C118 7.89 2.75 15.40; C119 8.08 2.15 16.80; O120 8.19 1.80 14.44; H121 6.38 4.00 14.43; H122 5.80 2.44 15.11; H123 6.15 3.82 16.16; H124 8.58 3.62 15.30; H125 9.06 1.71 16.89; H126 7.96 2.92 17.57; H127 7.34 1.37 16.97; C128 5.95 -0.50 15.28; C129 4.64 0.19 15.62; C130 3.58 -0.82 16.04; O131 4.15 0.98 14.53; H132 6.38 -0.95 16.18; H133 5.76 -1.32 14.57; H134 6.68 0.20 14.88; H135 4.82 0.88 16.46; H136 3.33 -1.46 15.20; H137 2.67 -0.33 16.39; H138 3.96 -1.45 16.85; C139 2.10 6.24 15.75; C140 3.46 5.55 15.65; C141 4.60 6.55 15.58; O142 3.49 4.70 14.52; H143 2.02 6.83 16.67; H144 1.29 5.50 15.73; H145 1.98 6.92 14.90; H146 3.60 4.93 16.55; H147 4.68 7.12 16.51; H148 5.55 6.05 15.39; H149 4.41 7.27 14.78"}, "notes_on_the_results": {"doubts": ["In the saddle the molecule comes within 2.2 Å of its periodic image, so the values are those of a crowded layer.", "The single point of the saddle has a force of 0.16 eV/Å, where the run that made its structure had 0.02. That run had no spin, and the single point has moments.", "The single point of the path's end has a force of 0.14 eV/Å, where the run that made its structure had 0.02. That run had no spin, and the single point has moments."]}, "run_times": ["search for the step's paths with the learned potential PET-MAD and D3(BJ) (149 atoms): 6,016 s on 16 vCPUs (Intel Xeon).", "first guesses at the step's saddles with the learned potential PET-MAD and D3(BJ) (149 atoms): 767 s on 16 vCPUs (AMD EPYC).", "searches for saddles and their ends with a learned potential, and not DFT, 3 runs (149 atoms): 41 to 573 s each on one shared H100.", "turning groups about their bonds, with no energies: 3 s on 4 vCPUs (AMD EPYC).", "relaxations with a learned potential, and not DFT, 2 runs (149 atoms): 60 to 88 s each on one shared H100.", "checks of the proposed structures with the learned potential PET-MAD and D3(BJ) (149 atoms): 351 s on 8 vCPUs (AMD EPYC).", "r²SCAN+rVV10 relaxation in our DFT code, with the learned potential PET-MAD choosing the steps, 8 runs (104 to 149 atoms): 211 to 902 s each on 16 vCPUs (AMD EPYC, Intel Xeon).", "r²SCAN+rVV10 single point in our DFT code, with a search for lower electronic states, 11 runs (104 to 149 atoms): 937 to 4,215 s each on 16 vCPUs (AMD EPYC, Intel Xeon).", "r²SCAN+rVV10 relaxation of a molecule in our DFT code, with the learned potential PET-MAD choosing the steps (45 atoms): 53 s on 16 vCPUs (AMD EPYC).", "r²SCAN+rVV10 single point of a molecule in our DFT code, with a search for lower electronic states (45 atoms): 74 s on 16 vCPUs (AMD EPYC).", "r²SCAN+rVV10 search for saddles and their ends in our DFT code, with the learned potential PET-MAD choosing the steps (149 atoms): 9,081 s on 16 vCPUs (Intel Xeon).", "search for the lowest product with the learned potential PET-MAD and D3(BJ) (149 atoms): 847 s on 16 vCPUs (AMD EPYC).", "rev-vdW-DF2 single point of a molecule in our DFT code, with a search for lower electronic states (45 atoms): 37 s on 16 vCPUs (AMD EPYC).", "RPBE single point of a molecule in our DFT code, with a search for lower electronic states (45 atoms): 30 s on 16 vCPUs (AMD EPYC).", "rev-vdW-DF2 single point in our DFT code, with a search for lower electronic states (104 atoms): 471 s on 16 vCPUs (AMD EPYC).", "RPBE single point in our DFT code, with a search for lower electronic states (104 atoms): 508 s on 16 vCPUs (AMD EPYC).", "rev-vdW-DF2 single points on 3 structures in our DFT code, with a search for lower electronic states (149 atoms): 1,293 s on 32 vCPUs (AMD EPYC 9755).", "RPBE single points on 3 structures in our DFT code, with a search for lower electronic states (149 atoms): 857 s on 32 vCPUs (Intel Xeon).", "r²SCAN+rVV10 force constants by finite differences in our DFT code, 5 runs (45 to 149 atoms): 291 to 12,996 s each on 16 vCPUs (AMD EPYC, Intel Xeon)."]}